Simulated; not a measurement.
{"formula": "Mg3Zr5", "space_group": "Pmm2", "property": "optical response and colour of a metal", "method": {"name": "r²SCAN", "program": "dft", "known_error": "In our tests on 21 metals, its reflectance near 633 nm missed the measured one by 4 percentage points in the median, but by 19 to 28 in copper, TiN and AuAl₂, and in an earlier test by 38 in VN."}, "notes": ["The spectrum is that of independent particles, without local fields or spin–orbit coupling. The free electrons' damping isn't calculated, but taken as 0.1 eV. The transitions between bands are smeared by 0.1 eV, and their lifetimes, which would smooth peaks and dips, are left out.", "A reflectance is a flat surface's at normal incidence, and the colour is that of its mirror reflection in daylight. They and ε are means over polarisations. The film is free-standing and has that mean ε, and the sunlight is AM1.5G. The sphere is far smaller than the wavelength, and a value for a range is a mean over photon energy.", "The lowest plasmon is taken as the first energy at which ε₁ rises through zero with an ε₂ under 2, or under 5 if that zero is sharp. The strongest peak of energy loss can lie far higher. Over 8 eV ε₁ often grazes zero, so the plasmon can be many eV wide, and another zero could have counted. Its energy hasn't been tested against measurement."], "structure": {"cell": {"a": 3.195, "b": 6.403, "c": 8.989}, "sites": [["Mg", "1a", 0, 0, 0], ["Mg", "2h", 0.5, 0.2521, 0.2391], ["Zr", "1a", 0, 0, 0.4948], ["Zr", "1b", 0, 0.5, 0.4987], ["Zr", "1b", 0, 0.5, 0.9853], ["Zr", "2h", 0.5, 0.2534, 0.7436]], "relaxed_in": "r²SCAN", "starting_structure": "a calculated one from the Alexandria database"}, "values": {"unscreened_plasma_energy_of_free_electrons_eV": 2.11, "least_unscreened_plasma_energy_over_polarisations_eV": 1.3, "polarisation_of_plasmon_and_onset": "along a", "lowest_plasmon_eV": 14.72, "interband_onset_eV": null, "reflectance_percent": {"450 nm": 58, "550 nm": 60, "633 nm": 62, "650 nm": 62}, "permittivity_at_633_nm": {"ε1": -6.8, "ε2": 24}, "interband_ε2": {"0.5 eV": 91, "0.75 eV": 56, "1 eV": 48, "1.25 eV": 42, "1.5 eV": 32, "2 eV": 23, "3 eV": 13, "5 eV": 5.3}, "plasmonic_quality_−ε1/ε2_at_633_nm": 0.29, "colour_CIELAB": {"L*": 82, "a*": 1, "b*": 2, "C*": 3}, "sunlight_absorbed_by_an_opaque_piece_percent": 37, "daylight_through_a_10_nm_film_percent": 21, "width_of_hyperbolic_range_eV": 0.0, "absorption_of_a_small_sphere_in_water_um2_per_um3": {"400 to 700 nm": 15, "700 to 1350 nm": 4.0}, "mean_interband_ε2_from_800_to_2500_nm": 50}, "ground_state": {"method": "r²SCAN", "program": "dft", "energy_above_hull_meV_per_atom": 54, "magnetic_order": "none"}, "notes_on_the_results": {"notes": ["The free electrons' plasma energy is 2.11 eV (3.0 along a, 1.7 along b and 1.3 along c). The plasmon is given for light polarised along a, where the crystal conducts best. With the transitions between bands, the lowest plasmon lies at 14.72 eV, where that polarisation's ε₁ rises through zero and ε₂, with the free electrons' part, is 0.41.", "For light polarised along a, the ε₂ of the transitions between bands is already over 1 at 0.3 eV, the lowest energy that is looked at, so no onset is given. A clear window, in which it stays under 1 just above the plasmon, is looked for only where the plasmon lies under 5 eV.", "The absorption of a small sphere of it in water has no strong, clear peak between 0.5 and 5 eV, but rises to 97 μm² per μm³ by 5 eV. The sphere's plasmon needs ε₁ near −3.5 and a small ε₂.", "From 0.3 eV, the lowest energy that is looked at, to 1.15 eV, ε₁ is negative for one polarisation and positive for another. But to count as hyperbolic it has to be larger in size than ε₂ in both, and no such range is 0.05 eV wide. Within that stretch it comes nearest at 0.52 eV, where ε is −42 + 84i along a, −6.2 + 112i along b and 22 + 73i along c."]}, "run_times": {"this_property": ["r²SCAN single point with independent-particle optics (8 atoms, 336 k-points, 168-point k-mesh for the optics, 123 bands, k·p interpolation between the k-points): 72 s on 4 vCPUs (AMD EPYC)."]}}